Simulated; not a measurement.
{"formula": "SrZn11Al", "space_group": "C2/m", "property": "plasma frequency and Fermi velocity", "method": {"name": "r²SCAN", "program": "The DFT code and BoltzTraP2 26.3.1", "known_error": "In our tests on 28 metals, its plasma frequencies missed the measured ones by 13% in the median and were mostly too high, most of all in the magnets Fe and FeSn, at 1.7 and 2.6 times the measured."}, "notes": ["BoltzTraP2 interpolated the bands from 2191 irreducible k-points. The sums over the Fermi surface are at 300 K, without spin–orbit coupling. The plasma frequency is Drude's, unscreened. All electrons are taken to have one mean free path λ, which isn't calculated. Correlations that make electrons heavier are left out."], "values": {"plasma_frequency_eV": 5.48, "rms_fermi_velocity_1e5_m_per_s": 9.55, "resistivity_times_mean_free_path_1e-16_ohm_m2": 16.7, "lowest_plasma_frequency_eV": 4.65, "highest_plasma_frequency_eV": 6.8, "resistivity_times_mean_free_path_along_best_axis_1e-16_ohm_m2": 11.9, "resistivity_times_mean_free_path_along_worst_axis_1e-16_ohm_m2": 21.5}, "structure": {"cell": {"a": 5.213, "b": 12.621, "c": 6.848, "beta": 112.46}, "sites": [["Sr", "2a", 0, 0, 0], ["Zn", "2c", 0, 0, 0.5], ["Zn", "4e", 0.25, 0.25, 0], ["Zn", "8j", 0.1155, 0.3846, 0.2265], ["Zn", "8j", 0.1774, 0.1787, 0.3565], ["Al", "2d", 0, 0.5, 0.5]], "relaxed_in": "r²SCAN", "starting_structure": "a calculated one from the Alexandria database"}, "ground_state": {"method": "r²SCAN", "program": "dft", "energy_above_hull_meV_per_atom": 76, "magnetic_order": "none"}, "notes_on_the_results": {"notes": ["The plasma frequency is 6.80 eV along a, 4.73 normal to the ab plane and 4.65 along b, with a root mean square of 5.48. On their own k-mesh, these sums have 0.20 states per eV and atom at the Fermi level.", "The resistivity times λ is 11.9 × 10⁻¹⁶ Ω m² along a, 20.6 normal to the ab plane and 21.5 along b, with a harmonic mean of 16.7."]}, "run_times": {"this_property": ["r²SCAN single point with band energies, 7 runs (13 atoms, 240 k-points): from 15 s (bands at 125 k-points) to 66 s (bands at 2,191 k-points) on 16 vCPUs (AMD EPYC), summing to 3.2 min.", "BoltzTraP2, band interpolation and Boltzmann transport, 4 runs (13 atoms, 5 bands): from 10 s (125 irreducible k-points) to 40 s (2,191 irreducible k-points) on 4 vCPUs (AMD EPYC), summing to 82 s.", "Together these used 57 vCPU-minutes."]}}